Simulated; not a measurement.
{"formula": "ZrRuIrAl", "space_group": "F-43m", "property": "band gap", "method": {"name": "HSE06, without phonons or spin–orbit coupling, but for the values that name the coupling", "program": "dft"}, "notes": ["The change that spin–orbit coupling makes to the gap is from HSE06 made self-consistent with it."], "structure": {"cell": {"a": 6.282}, "sites": [["Zr", "4a", 0, 0, 0], ["Ru", "4c", 0.25, 0.25, 0.25], ["Ir", "4d", 0.75, 0.75, 0.75], ["Al", "4b", 0.5, 0.5, 0.5]], "relaxed_in": "r²SCAN", "starting_structure": "a calculated one from the Open Quantum Materials Database"}, "values": {"band_gap_eV": 0.69, "gap_type": "indirect", "valence_top_at": "Γ", "conduction_bottom_at": "X", "least_direct_gap_eV": 0.74, "least_direct_gap_at": "Γ", "band_gap_with_spin_orbit_eV": 0.6, "least_direct_gap_with_spin_orbit_eV": 0.66}, "ground_state": {"method": "r²SCAN", "program": "dft", "energy_above_hull_meV_per_atom": 0, "band_gap_eV": 0.24, "band_gap_with_spin_orbit_eV": 0.17, "magnetic_order": "none"}, "notes_on_the_results": {"notes": ["The coupling changes the ground state's gap by at most a third, and on average narrows its direct gaps by under a third of the least one, so the bands are taken not to be inverted by it."], "on_the_method": {"known_error": "In our tests on 13 compounds of Ru, Rh or Os without moments, to which it gave under 2.3 eV, HSE06's gap was always wider than the measured one, by 0.35 eV on average."}}, "run_times": {"this_property": ["HSE06 single point (4 atoms, 6×6×6 k-mesh): 9 s on 16 vCPUs (AMD EPYC).", "HSE06 single point with band energies (4 atoms, 6×6×6 k-mesh, bands at 2 k-points): 12 s on 16 vCPUs (AMD EPYC).", "HSE06+SOC single point with band energies, 5 runs (4 atoms, 6×6×6 k-mesh): from 86 s (bands at 2 k-points) to 1.9 min (bands at 15 k-points) on 16 vCPUs (AMD EPYC), summing to 8.3 min.", "Together these used 2.3 vCPU-hours."]}}